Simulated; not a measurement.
{"formula": "Na4Ga2S5", "space_group": "P2_1/c", "property": "effective masses", "method": {"name": "r²SCAN without spin–orbit coupling or phonons, as the bare bands' conductivity masses, averaged over each edge's carriers at 300 K", "program": "The DFT code and BoltzTraP2 26.3.1", "known_error": "In our tests against HSE06 with spin–orbit coupling, r²SCAN's mean masses were 8% off for the electrons of 12 semiconductors and 13% off for the holes of nine, which were mostly too light."}, "notes": ["A carrier's mass is the harmonic mean over directions.", "The distance to the next band is the least at one k-point, among the states within 0.1 eV of the edge.", "The remaining notes are on the crystal's structure and ground state.", "The gap in r²SCAN is typically 20 to 30% too narrow, by our tests."], "values": {"electron_mass_mₑ": 0.33, "electron_masses_by_direction_mₑ": {"at 13° from the normal to the bc plane": 0.3, "along b": 0.34, "at 13° from c": 0.35}, "electron_density_of_states_mass_mₑ": 0.32, "effective_density_of_conduction_states_at_300_K_per_cm3": 4.5e+18, "conduction_bottom_at": "Γ", "distance_to_the_next_conduction_band_eV": 0.2, "hole_mass_mₑ": 1.6, "hole_masses_by_direction_mₑ": {"along b": 0.73, "at 29° from [101]": 2.6, "at 17° from [10−1]": 6.6}, "hole_density_of_states_mass_mₑ": 1.9, "effective_density_of_valence_states_at_300_K_per_cm3": 6.7e+19, "valence_top_at": "Γ", "distance_to_the_next_valence_band_eV": 0.0}, "structure": {"cell": {"a": 7.966, "b": 6.113, "c": 19.849, "beta": 91.26}, "sites": [["Na", "4e", 0.077, 0.2442, 0.0435], ["Na", "4e", 0.1109, 0.5025, 0.2006], ["Na", "4e", 0.3464, 0.5226, 0.7832], ["Na", "4e", 0.4027, 0.5397, 0.6024], ["Ga", "4e", 0.1661, 0.0672, 0.8658], ["Ga", "4e", 0.3456, 0.5864, 0.9636], ["S", "4e", 0.0914, 0.0227, 0.1728], ["S", "4e", 0.1346, 0.0702, 0.4024], ["S", "4e", 0.2576, 0.5635, 0.4706], ["S", "4e", 0.3684, 0.014, 0.7928], ["S", "4e", 0.3892, 0.0242, 0.5745]], "relaxed_in": "r²SCAN", "starting_structure": "a calculated one from the Materials Project"}, "ground_state": {"method": "r²SCAN", "program": "dft", "energy_above_hull_meV_per_atom": 0, "magnetic_order": "none"}, "run_times": {"this_property": ["r²SCAN single point with band energies, 6 runs (44 atoms, 12 k-points): from 22 s (bands at 25 k-points) to 1.8 min (bands at 320 k-points) on 16 vCPUs (AMD EPYC), summing to 7.4 min.", "BoltzTraP2, band interpolation and Boltzmann transport (44 atoms, 15 bands, 460 irreducible k-points): 16 s on 4 vCPUs (AMD EPYC).", "Together these used 2.0 vCPU-hours."]}}